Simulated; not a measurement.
{"formula": "RbAuO", "space_group": "I4/mmm", "property": "phonon spectrum", "method": {"name": "harmonic phonons by finite displacements in r²SCAN", "program": "The DFT code for the forces and phonopy 4.13 for the interpolation, with our own scripts for the force constants and sums", "known_error": "In our tests of r²SCAN on insulators without moments, the highest optical frequency at Γ, without any longitudinal shift, was typically 1.3% from the measured one (91 crystals) and the entropy at 298 K 1.2% (62), with nine in ten within about 6 and 4%, but one soft polar mode was 30% too low."}, "notes": ["The force constants are from frozen waves at 4 distinct wavevectors, on a superlattice that is at least 11 Å across.", "The LO–TO splitting is from Born charges and ε∞ found by perturbation theory with r²SCAN.", "The optical frequencies at Γ are without the shift of the longitudinal modes.", "The sums over the modes are given whether or not the crystal survives to each temperature, and leave out anharmonicity and thermal expansion.", "An instability between the calculated wavevectors could be missed, as could a weak one to a uniform strain.", "The Debye temperature is that of a Debye spectrum with the same mean frequency, and can lie far from the usual one, which rests on the sound waves.", "The dispersion's lines are in the reciprocal axes of the conventional cell, and run from Γ up to the wave that doubles the primitive cell. A point with * is interpolated, which is least sure for the lowest branches, and can make a real mode imaginary. At ζ = 0 the longitudinal modes have their shift for that direction.", "Wavevectors q are in the reciprocal axes of the conventional cell. After ≡ comes the shortest equivalent one.", "The values leave out spin–orbit coupling.", "The remaining notes are on the crystal's structure and ground state.", "In our tests on compounds of Rh, Ir, Pd, Pt or Au with oxygen or a halogen, the gap in r²SCAN was typically 30 to 50% narrower than HSE06's, which may itself be too wide."], "structure": {"cell": {"a": 9.953, "c": 5.833}, "sites": [["Rb", "8i", 0.3063, 0, 0], ["Au", "8h", 0.3506, 0.3506, 0], ["O", "8j", 0.2116, 0.5, 0]], "relaxed_in": "r²SCAN", "starting_structure": "a calculated one from the Materials Project"}, "values": {"has_imaginary_modes": false, "highest_frequency_cm-1": 565, "optical_frequencies_at_gamma_cm-1": [35, 35, 53, 54, 65, 69, 69, 76, 77, 91, 93, 93, 93, 94, 94, 94, 100, 101, 115, 128, 128, 177, 244, 244, 295, 482, 498, 505, 505, 529, 529, 533, 550], "highest_longitudinal_frequency_at_gamma_cm-1": 565, "frequencies_at_zone_boundary_cm-1": {"q = (1/2, 1/2, 0)": [22, 25, 32, 34, 46, 49, 67, 68, 71, 72, 76, 77, 79, 81, 88, 89, 94, 95, 97, 105, 106, 121, 128, 128, 175, 243, 245, 296, 484, 500, 504, 513, 530, 536, 546, 560], "q = (1/2, 0, 1/2)": [29, 38, 45, 55, 57, 61, 64, 64, 73, 73, 75, 75, 79, 79, 85, 86, 90, 101, 104, 108, 111, 120, 128, 129, 195, 259, 261, 308, 484, 504, 504, 510, 532, 534, 540, 546], "q = (0, 0, 1) ≡ (1, 0, 0)": [36, 36, 36, 36, 37, 54, 56, 61, 66, 66, 75, 84, 86, 88, 90, 94, 94, 95, 95, 96, 108, 117, 127, 127, 174, 244, 244, 296, 483, 505, 505, 531, 532, 543, 546, 546]}, "dispersion_cm-1": {"(ζ, 0, 0)": {"ζ = 0": [0, 0, 0, 35, 35, 53, 54, 65, 69, 74, 76, 77, 91, 93, 93, 94, 94, 94, 100, 101, 106, 115, 128, 130, 177, 244, 244, 295, 482, 498, 505, 507, 529, 533, 550, 565], "ζ = 1/2*": [18, 29, 36, 38, 41, 47, 60, 63, 72, 74, 74, 76, 80, 85, 90, 90, 92, 94, 100, 106, 107, 119, 127, 128, 175, 244, 244, 296, 484, 501, 503, 516, 527, 540, 546, 559], "ζ = 1": [36, 36, 36, 36, 37, 54, 56, 61, 66, 66, 75, 84, 86, 88, 90, 94, 94, 95, 95, 96, 108, 117, 127, 127, 174, 244, 244, 296, 483, 505, 505, 531, 532, 543, 546, 546]}, "(ζ, ζ, 0)": {"ζ = 0": [0, 0, 0, 35, 35, 53, 54, 65, 69, 74, 76, 77, 91, 93, 93, 94, 94, 94, 100, 101, 106, 115, 128, 130, 177, 244, 244, 295, 482, 498, 505, 507, 529, 533, 550, 565], "ζ = 1/4*": [12, 18, 32, 34, 40, 46, 60, 65, 70, 76, 76, 78, 81, 85, 89, 91, 96, 97, 102, 103, 105, 119, 128, 129, 176, 243, 244, 295, 483, 499, 505, 510, 530, 535, 548, 562], "ζ = 1/2": [22, 25, 32, 34, 46, 49, 67, 68, 71, 72, 76, 77, 79, 81, 88, 89, 94, 95, 97, 105, 106, 121, 128, 128, 175, 243, 245, 296, 484, 500, 504, 513, 530, 536, 546, 560]}, "(0, 0, ζ)": {"ζ = 0": [0, 0, 0, 35, 35, 53, 54, 65, 69, 69, 76, 77, 93, 93, 93, 94, 94, 94, 100, 101, 114, 115, 128, 128, 177, 244, 244, 310, 482, 498, 505, 505, 529, 529, 533, 550], "ζ = 1/2*": [25, 25, 55, 55, 57, 57, 62, 68, 69, 69, 76, 81, 81, 82, 82, 86, 95, 102, 102, 105, 114, 117, 129, 129, 196, 259, 259, 311, 482, 505, 505, 510, 534, 535, 535, 547], "ζ = 1": [36, 36, 36, 36, 37, 54, 56, 61, 66, 66, 75, 84, 86, 88, 90, 94, 94, 95, 95, 96, 108, 117, 127, 127, 174, 244, 244, 296, 483, 505, 505, 531, 532, 543, 546, 546]}}, "density_of_states": {"bin_width_cm-1": 40, "percent_of_modes": [7, 27, 26, 6, 3, 0, 6, 3, 0, 0, 0, 0, 11, 11, 0]}, "mean_frequency_cm-1": 196, "mean_frequency_by_element_cm-1": {"Rb": 84, "Au": 94, "O": 409}, "debye_temperature_of_the_mean_frequency_K": 376, "widest_gap_cm-1": 169, "branch_groups": [{"branches": 24, "range_cm-1": [0, 130], "kinetic_energy_percent": {"Rb": 50, "Au": 48}}, {"branches": 1, "range_cm-1": [174, 196], "kinetic_energy_percent": {"O": 94}}, {"branches": 2, "range_cm-1": [243, 261], "kinetic_energy_percent": {"O": 95}}, {"branches": 1, "range_cm-1": [295, 313], "kinetic_energy_percent": {"O": 96}}, {"branches": 1, "range_cm-1": [482, 486], "kinetic_energy_percent": {"O": 88, "Au": 12}}, {"branches": 7, "range_cm-1": [498, 565], "kinetic_energy_percent": {"O": 95}}], "zero_point_energy_meV_per_atom": 36.4, "vibrational_free_energy_meV_per_atom": {"50 K": 35, "100 K": 28, "200 K": 3, "298 K": -31, "600 K": -179, "1000 K": -434}, "vibrational_entropy_J_per_K_mol_atoms": {"50 K": 7.7, "100 K": 17.3, "200 K": 29.8, "298 K": 38.3, "600 K": 54.6, "1000 K": 67.1}, "isochoric_heat_capacity_J_per_K_mol_atoms": {"50 K": 11.1, "100 K": 16.1, "200 K": 20.2, "298 K": 22.2, "600 K": 24.1, "1000 K": 24.6}, "isochoric_specific_heat_at_298_K_J_per_g_K": 0.223, "mean_on_site_force_constant_N_per_m": {"Rb": 39, "Au": 203, "O": 180}, "rms_displacement_along_one_axis_at_298_K_Å": {"Rb": 0.138, "Au": 0.119, "O": 0.13}, "rms_displacement_along_one_axis_at_0_K_Å": {"Rb": 0.051, "Au": 0.037, "O": 0.062}, "rms_displacement_by_axis_at_298_K_Å": {"Rb": {"c": 0.133, "perpendicular to c": 0.14}, "Au": {"c": 0.13, "perpendicular to c": 0.113}, "O": {"c": 0.15, "perpendicular to c": 0.12}}}, "ground_state": {"method": "r²SCAN", "program": "dft", "energy_above_hull_meV_per_atom": 0, "magnetic_order": "none"}, "notes_on_the_results": {"notes": ["The zone's boundary is listed only where a wave doubles the cell. The softest mode there has 59% of its kinetic energy on Au and 33% on Rb, and moves the atoms mostly along c. Au moves furthest."]}, "run_times": {"this_property": ["r²SCAN single point, 26 runs: from 12 s (12 atoms, 128 k-points) to 42 s (24 atoms, 64 k-points) on 16 vCPUs, summing to 11 min.", "r²SCAN DFPT permittivity and Born charges with their ground state (12 atoms, 48 k-points, further k-points of its own for the field's response): 20 s on 16 vCPUs (AMD EPYC).", "phonopy, phonon spectrum and thermal properties from given force constants (12 atoms): 3 s on 4 vCPUs (AMD EPYC).", "phonopy, phonon density of states from given force constants (12 atoms): 2 s on 4 vCPUs (AMD EPYC).", "phonopy, phonon dispersion from given force constants (12 atoms): 2 s on 4 vCPUs (AMD EPYC).", "Together these used 3.1 vCPU-hours."]}}